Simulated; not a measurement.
{"fragment": "CH3N(CH)CHCH", "formula": "C4H6N", "face": "CoSi₂(110)", "about": "Part of a network of reactions for the thermal atomic layer deposition of CoSi2 on itself. The slab was cut from the crystal at rev-vdW-DF2's lattice (a = 5.349 Å), and is 7.6 Å thick, with its lowest 60% of atoms held and Co and Si outermost. In rev-vdW-DF2 its surface energy is 16% above that of the lowest face that was tried, (111), at chemical potentials midway between those of the film's equilibria with its two neighbouring solids. In rev-vdW-DF2's tests of this slab with Cl, CO and an adatom, a finer k-mesh than the energies' moved an energy of adsorption by up to 0.03 eV (1.8%), a wider cell (where the site was the same) by 0.02 eV (1.3%), and more held layers by 0.03 eV (1.8%), where the percentages are of those energies' mean size.", "method": "Plane-wave PAW DFT. rev-vdW-DF2 made the structures and vibrations, from starts that learned potentials proposed, and r²SCAN+rVV10, optB88-vdW and RPBE are single points on those structures. optB88-vdW is close kin to rev-vdW-DF2, so their agreement shows little, and RPBE has no dispersion, so it binds large fragments too weakly. A star marks what is adsorbed. Each fragment is alone in its cell on a clean face, where a film that grows is crowded and rough. Energies are electronic, with no zero-point energy unless they say so. The slab is Co30Si60, with its lowest 54 atoms held, in a cell of 1.21 nm² by 25 Å, with a dipole correction. Its k-mesh is 2×2 shifted for structures and 3×3 shifted for energies, which are extrapolated from a Gaussian smearing of 0.2 eV. Each energy had a search for lower electronic states. rev-vdW-DF2's also tested for a magnet, and the other methods have spin only where it found one. Free molecules and solids were relaxed in rev-vdW-DF2 too, in cells and meshes of their own, and each method has one cutoff for them and the slab. Atoms count as bonded within 1.22 times the sum of their covalent radii plus 0.1 Å, and hollows of different stacking aren't told apart. Wavenumbers are with the slab held still, so by the reduced mass the stretch of a bond to one of its atoms is too low, by up to about half where that atom is much the lighter.", "search": "The learned potential PET-MAD relaxed 112 starts, which were made by docking it at random sites. It then tried 96 changes to the lowest. Another learned potential relaxed 144 more starts. DFT relaxed 5 of the proposed structures.", "known_errors": ["Against 9 binding energies of H, O and small molecules on Ru, Rh and Ir, derived from measurements, the mean absolute error was 0.33 eV (29% of the mean size) in rev-vdW-DF2, 0.49 (43%) in r²SCAN+rVV10, 0.33 (29%) in optB88-vdW and 0.29 (25%) in RPBE. In rev-vdW-DF2, all of them were too strong. RPBE's error is mostly that of NH₃ and two alkanes, which it binds too weakly or not at all. In rev-vdW-DF2, 7 differences between them of over 0.2 eV (0.61 on average) were 25% off, and 100% had the right sign. So rev-vdW-DF2 missed our pass mark (0.2 eV and 25%, with differences under 50% off and 85% right in sign). Trends between faces are barely tested. No measured case had a halogen, a precursor or a large ligand, or was on Mo or a compound.", "A random 75 early fragments were searched again, about three times as hard and from another seed. In rev-vdW-DF2 that found a state over 0.1 eV lower (3% of a mean formation energy) in 6 of them, by at most 0.8 eV. The larger ones among them had had about 50 to 65 starts on PET-MAD, where later ones have 112."], "first_starts_that_became_something_else_on_PET-MAD": {"CH3N(CH)CCH* + H*": 1, "CH3NCH* + C2H2*": 1}, "formation_energy_eV": {"reaction": "4 CH4(g) + NH3(g) → CH3N(CH)CHCH* + 6.5 H2(g)", "rev-vdW-DF2": 3.82, "r²SCAN+rVV10": 4.18, "optB88-vdW": 3.82, "RPBE": 5.38, "range": "1.56 eV, 36% of their mean size (0.36 eV without RPBE)", "signs": "agree"}, "in_rev-vdW-DF2": {"bonded": "C to 1 Co and 1 Si (×2)", "bonds_to_the_slab_Å": {"C1–Si(s)": [1.88], "C1–Co(s)": [2.12], "C6–Si(s)": [1.88], "C6–Co(s)": [2.07]}, "own_bonds_Å": {"C1–C3": 1.41, "C3–N5": 1.34, "N5–C6": 1.42, "N5–C8": 1.47}, "bader_charge_e": -1.36, "bader_charges_e": {"C1": -0.79, "C3": 0.49, "N5": -1.14, "C6": -0.47, "C8": 0.34}, "work_function_eV": {"clean": 5.09, "with_it": 4.0}, "d_band_centre_of_the_bonded_atoms_when_clean_eV": -1.17, "largest_move_of_a_slab_atom_Å": 0.12, "wavenumbers_cm-1": "59 111 149 210 257 317 332 353 510 554 606 707 785 789 886 900 1048 1105 1132 1150 1270 1285 1378 1396 1430 1457 1527 2948 3009 3015 3022 3053 3065", "poses_and_their_eV_above_it_on_the_structures_mesh": [["C to 1 Co and 1 Si (×2)", 0.0], ["C to 1 Co and 1 Si (×2)", 0.03], ["C to 1 Co and 1 Si; C to 2 Si", 0.16], ["C to 2 Si; C to 1 Co and 1 Si", 0.24]], "structure_Å": "C1 0.00 0.00 1.53; H2 -1.02 0.29 1.82; C3 0.83 -0.23 2.65; H4 0.44 -0.03 3.65; N5 2.07 -0.73 2.65; C6 2.84 -1.03 1.49; H7 3.86 -1.30 1.79; C8 2.76 -0.93 3.92; H9 2.08 -0.73 4.76; H10 3.12 -1.97 3.98; H11 3.63 -0.25 3.98; Co(s) 0.73 1.33 0.05; Si(s) 0.24 -1.02 -0.04; Co(s) 2.13 -2.32 0.03; Si(s) 2.64 0.05 -0.03"}, "run_times": ["a search for a fragment's poses with the learned potential PET-MAD (101 atoms): 1,369 s on 16 vCPUs (Intel Xeon).", "relaxations with a learned potential, and not DFT (101 atoms): 21 s on one shared H100.", "rev-vdW-DF2 relaxation of a slab, 6 runs (90 to 101 atoms): 25 to 366 s each on 16 vCPUs (AMD EPYC, Intel Xeon).", "rev-vdW-DF2 single point on a slab, with a search for lower electronic states, 3 runs (90 to 101 atoms): 59 to 470 s each on 16 vCPUs (AMD EPYC, Intel Xeon).", "r²SCAN+rVV10 single point on a slab, with a search for lower electronic states, 2 runs (90 to 101 atoms): 132 to 152 s each on 16 vCPUs (AMD EPYC).", "optB88-vdW single point on a slab, with a search for lower electronic states, 2 runs (90 to 101 atoms): 91 to 154 s each on 16 vCPUs (Intel Xeon).", "RPBE single point on a slab, with a search for lower electronic states, 2 runs (90 to 101 atoms): 38 to 55 s each on 16 vCPUs (AMD EPYC).", "rev-vdW-DF2 force constants of an adsorbate by finite differences in the DFT code, 2 runs (101 atoms): 412 to 1,018 s each on 16 vCPUs (AMD EPYC, Intel Xeon)."]}